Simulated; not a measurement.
{"formula": "Mg2Si2AsP3", "space_group": "C2", "property": "point defect", "of": {"defect": "Al on Mg's site"}, "method": {"name": "r²SCAN supercell at one k-point, searched from several starting structures in PBEsol, corrected for its size, and set against HSE06's band edges", "program": "VASP 6.6.1, with our DFT code for the band edges and the permittivity, and pydefect 0.10.1 for the correction", "known_error": "Twenty donors' levels were 0.15 eV from measured ones on average, but the seven deeper than 0.1 eV were 0.4 off and the worst 1.4; formation energies were 0.5 eV off for Schottky and Frenkel pairs, nearly all in halides, and a like calculation of neutral oxygen vacancies was 0.8 eV off."}, "notes": ["Charges from +1 to −1 were calculated, in a supercell of 48 atoms whose images lie 10.5 Å apart. There, at one mean-value k-point, away from Γ, VASP relaxed eight defect structures with PBEsol, and then, with r²SCAN, the best at each charge that the defect held. A relaxation stops, often at its first step in the second functional, once it is predicted to gain under 4 meV more in the first or 8 meV in the second, and that gain is counted. One that runs out of steps may have up to 50 meV left. The size correction (after Kumagai and Oba) uses a static permittivity of 10.2 to 10.6 by axis.", "Only the nearest neighbours are listed, so longer bonds may be left out.", "The remaining notes are on the crystal's structure and ground state.", "The gap in r²SCAN is typically 20 to 30% too narrow, by our tests."], "caution": "Some of these results are doubtful; see the notes after them.", "values": {"host_band_gap_eV": 1.93, "stable_charges": [1, 0], "transition_levels": [{"charges": "+1/0", "above_valence_band_eV": 1.89, "below_conduction_band_eV": 0.05, "kind": "shallow donor"}], "formation_energy_with_fermi_level_at_valence_band_top_eV": {"+1": -0.74, "0": 1.15}, "formation_energy_with_fermi_level_in_mid_gap_eV": 0.23, "growth_for_these_energies": {"favours_the_defect": "most", "chemical_potentials_from_elements_at_0_K_eV": {"Al": -1.03, "Mg": -1.19}, "in_equilibrium_with": ["solid MgSiP₂ from the Materials Project", "solid AlP from the Materials Project", "solid SiAs (structure by analogy)"]}}, "structure": {"cell": {"a": 11.771, "b": 5.752, "c": 5.788, "beta": 118.86}, "sites": [["Mg", "4c", 0.129, 0, 0.8723], ["Si", "4c", 0.127, 0.512, 0.3821], ["As", "2a", 0, 0.2937, 0], ["P", "2b", 0, 0.7171, 0.5], ["P", "4c", 0.2502, 0.2594, 0.7063]], "relaxed_in": "r²SCAN", "starting_structure": "a calculated one from the Open Quantum Materials Database"}, "ground_state": {"method": "r²SCAN", "program": "our DFT code", "energy_above_hull_meV_per_atom": 3, "magnetic_order": "none"}, "notes_on_the_results": {"notes": ["Aligned by the mean electrostatic potential, HSE06's valence-band top lies 0.29 eV below r²SCAN's, and its conduction-band bottom 0.07 eV above r²SCAN's, whose gap is 1.58 eV with the supercell's settings. Unless it is said below, a deep level stays put while those edges move, so its depth changes by that edge's shift.", "The level (+1/0) is shallow: no deeper state of its electron was found by a search that began in PBEsol, and a hydrogen-like model with a calculated band mass of 0.35 free-electron masses binds it by roughly 0.045 eV.", "At a charge of +1, it has 3 P at 2.44 Å and 1 As at 2.51 Å, where Mg had 3 P at 2.55 Å and 1 As at 2.61 Å.", "These energies put the crystal 3 meV per atom above its competing phases of other formulas, which is within the functional's error, so it is taken as level with them, which narrows the chemical potentials' range or fixes them.", "At a charge of −1 the extra electrons spread widely from each of the search's usual starting structures that settled in PBEsol, whose conduction band lies too low. So four distorted starting structures were relaxed again at a k-point where that band lies 0.29 eV higher. The lowest structure that kept those electrons localised gave no such state back at the usual k-point, with its atoms held. A DX centre isn't ruled out.", "With the Fermi level less than 0.74 eV above the valence-band top its energy is below zero, so it would form until it had pushed the Fermi level back."]}, "run_times": {"this_property": ["Our DFT code, r²SCAN single point (8 atoms, 60 k-points): 11 s on 4 vCPUs (AMD EPYC).", "Our DFT code, HSE06 single point with band energies (8 atoms, 60 k-points, bands at 4 k-points): 62 s on 16 vCPUs (AMD EPYC).", "Our DFT code, r²SCAN single point with band energies (8 atoms, 5×5×5 k-mesh, bands at 4 k-points): 10 s on 4 vCPUs (AMD EPYC).", "Our DFT code, r²SCAN DFPT Γ-point phonons, permittivity and Born charges with their ground state (8 atoms, 96 k-points, further k-points of its own for the field's response): 38 s on 16 vCPUs (AMD EPYC).", "pydefect, finite-size charge corrections, 8 runs: 2 to 3 s each on 4 vCPUs (AMD EPYC), summing to 19 s.", "Its runs, timed or not, include those on the perfect crystal, and any on an element, but not those behind its hull of competing phases."]}}